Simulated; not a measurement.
{"formula": "LiBr", "space_group": "Fm-3m", "property": "the electronic and static permittivities, Born charges and optical vibrations at Γ", "method": {"name": "the dielectric response, starting from the crystal as relaxed in r²SCAN+D4", "program": "our DFT code", "run_in": "r²SCAN+D4", "as_run": ["Our DFT code calculated the response to a field by perturbation theory in r²SCAN, and the vibrations at Γ from displacements in r²SCAN+D4, for the relaxed crystal."], "by_quantity": ["birefringence: r²SCAN, of the electrons alone, at long wavelengths; in size", "electronic permittivity: r²SCAN", "refractive index: r²SCAN, of the electrons alone, at long wavelengths"], "in_general": "Perturbation theory gives the electronic permittivity and, except in most magnets, the Born charges. Where it can't take the ground state's functional, another stands in. Harmonic vibrations give the ions' part. Against measurements, r²SCAN's electronic permittivity was typically 5% off (HSE06's 2%), at worst 31% high or 66% low, and the top frequency 3%. Across 120 crystals, r²SCAN's static permittivity was typically 4% off below 20, and 21% above. Our DFT code gives the electrons' response and force constants. A repeat uses VASP. Our own scripts take slopes where runs give only forces or Berry phases, impose symmetry and sum rules, find the modes, and apply Gonze and Lee's formulas."}, "notes": ["Our DFT code calculated the response to a field by perturbation theory in r²SCAN, and the vibrations at Γ from displacements in r²SCAN+D4, for the relaxed crystal."], "structure": {"cell": {"a": 5.454}, "sites": [["Li", "4a", 0, 0, 0], ["Br", "4b", 0.5, 0.5, 0.5]], "relaxed_in": "r²SCAN+D4", "starting_structure": "a measured one from the Crystallography Open Database"}, "values": {"electronic_permittivity": "3.24 (in r²SCAN)", "static_permittivity": 13.3, "refractive_index": "1.799 (in r²SCAN)", "birefringence": "0 (in r²SCAN)", "lowest_optical_vibration_at_Γ_in_cm⁻¹": 167, "highest_vibration_at_Γ_without_the_longitudinal_shift_in_cm⁻¹": 167, "highest_vibration_at_Γ_with_the_longitudinal_shift_in_cm⁻¹": 339}, "notes_on_the_results": {"notes": ["Electronic permittivity ε∞, with the ions held: 3.24. Well below the gap and above the vibrations, the mean gives a refractive index of 1.799.", "Born charges in e, as means over directions: Li +1.22, Br −1.22.", "Static permittivity, with the ions free and the cell held: 13.3. The ions' part comes from the vibration at 167 cm⁻¹, whose kinetic energy is 92% Li.", "Optical vibrations at Γ, without the longitudinal shift, in cm⁻¹: 167* (×3). Those marked * are infrared-active. With the field that a long polar wave brings, the highest frequency in any direction is 339 cm⁻¹."]}, "run_times": {"this_calculation": ["Our DFT code, r²SCAN+D4 finite-difference Γ-point phonons with their ground state (2 atoms, 6×6×6 k-mesh): 8 s on 4 vCPUs (Intel Xeon).", "Our DFT code, r²SCAN DFPT permittivity and Born charges with their ground state (2 atoms, 6×6×6 k-mesh, 6×6×6 k-mesh for the field's response in a reduced basis): 9 s on 4 vCPUs (Intel Xeon).", "Together these used 68 vCPU-seconds."]}}